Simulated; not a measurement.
{"material": "amorphous SiO₂/largely crystalline HfO₂ with an oxide layer of 75% Ce and 25% Ta", "family": "dipole layers between amorphous silica and largely crystalline hafnia", "design": {"dopant": "Ce", "codopant": "Ta", "share": 25}, "added_cations_1e14_per_cm2": {"Ce": 5.44, "Ta": 1.81}, "method": "Learned potentials made this structure. NEP89 quenched the two films, and PET-MAD relaxed them, and then, with every mass set to 25 u, melted the middle of the stack at 5000 K, held it at 3200 K for 4.5 ps, cooled it to 1400 K in 9 ps and then to 100 K, and relaxed it. r²SCAN at 500 eV (PAW, Γ point, dipole correction) then relaxed it for up to 12 steps, towards 0.12 eV/Å. Atoms tagged 0 stayed where the potentials put them, and those tagged 2 moved as one body. The undoped stacks' and crystalline oxides' values were calculated beforehand in the DFT code, with the same PAW files. A threshold shift is the vacuum step of a blank, which is the same stack with a layer of HfO₂, less this stack's.", "check_against_measurements": "This method missed its check: for six elements, differences between mean shifts were 0.32 V off, where 0.25 was allowed and predicting no change gives 0.44. That supports a large change's direction, and not its size. The other quantities are unchecked. No measured shift was compared for Ce.", "limits": "There is no silicon channel, gate metal or fixed charge, and the layer was put at the interface by hand. The potentials have no explicit long-range electrostatics. PET-MAD's energies favour large dipoles more than r²SCAN's do, so it probably exaggerates differences between layers. The slab's free faces can set its gap. The melt's height is fixed by an assumed volume for each oxide, which the added thickness mostly repeats.", "note": "This is one small glass. Its step scatters from glass to glass by 0.6 to 1.2 V, depending on the layer, so only the mean of many is a prediction. A state's shares are as the DFT code divides it among the atoms, and another division would give other shares.", "zero_of_the_shifts": "The blank only adds HfO₂ to HfO₂, which should shift nothing, yet its vacuum step lies 0.26 ± 0.05 V from that of the stack with no layer, for an unknown cause. So the zero of these shifts is unsure by about that much, and those from the blank were mostly more negative than the measured ones.", "threshold_shift_of_all_cells_V": {"mean": -0.373, "standard_error": 0.055, "cells": 120, "mean_from_the_stack_with_no_layer": -0.098}, "r2SCAN": {"vacuum_step_hafnia_less_silica_eV": -1.105, "slab_gap_eV": 1.393, "highest_filled_state_shares": {"Si": 0.0, "O": 0.92, "Hf": 0.05, "Ce": 0.03, "Ta": 0.0}, "lowest_empty_state_shares": {"Si": 0.0, "O": 0.03, "Hf": 0.0, "Ce": 0.97, "Ta": 0.0}, "threshold_shift_V": -0.511, "largest_force_left_eV_per_angstrom": 0.12, "dopants": {"Ce": {"effective_coordination_number": 4.97, "oxygen_bond_angstrom": 2.233, "share_of_its_oxygens_on_Si": 0.25, "share_of_its_oxygens_on_Hf": 0.61}, "Ta": {"effective_coordination_number": 5.29, "oxygen_bond_angstrom": 1.951, "share_of_its_oxygens_on_Si": 0.27, "share_of_its_oxygens_on_Hf": 0.36}}, "Si_O_Si_bridges": 42, "oxygens_on_one_Si": 12, "O_O_bonds": 0}, "structure_from_the_learned_potentials": {"cell_angstrom": [10.5, 10.5, 29.0], "elements": "Si O Si O O O O O O Si O O O O Si Si O Si O Si O O O O Si O Si Si O O Si O O Si Si Si O O O Si O Si O O O Si Si Si Si O O O O O O O O O O O Si Si O O Si O O Si O O O O Hf O O O O O O O O O O O Hf Hf Hf O Hf O O O O O Hf Hf O O Hf O Hf O O O Hf O O O O Hf Hf O O Hf O O O O Hf Hf O O Hf Hf O O Hf O O Hf O O O Hf Hf O O O Hf O Hf O Hf O O Ce Ce Ce O O Ta O O O O O O O O O O Ce O O Ce O O Ta Ce", "tags": "1110101011001010111000011000011000001001101011011110011011100010000111001111212221121112122211122121222212112221222121112112111221111221122122221111111111111111111111111", "positions_angstrom": [[7.47, 3.102, 11.731], [10.208, 0.868, 10.129], [3.074, 8.53, 11.529], [9.895, 1.526, 6.15], [8.266, 1.703, 11.76], [2.95, 8.216, 5.428], [3.537, 6.975, 11.55], [3.954, 6.67, 8.853], [7.829, 10.281, 10.006], [8.94, 0.431, 11.048], [7.539, 0.433, 5.382], [5.524, 9.154, 5.353], [1.446, 8.247, 11.611], [8.316, 4.594, 7.794], [10.036, 0.746, 16.349], [4.426, 3.384, 8.676], [0.965, 3.113, 12.885], [7.217, 4.619, 8.978], [1.772, 2.239, 10.539], [0.412, 2.685, 6.693], [1.203, 8.597, 7.339], [1.874, 0.763, 8.318], [1.94, 2.366, 6.277], [10.061, 5.14, 14.656], [4.37, 6.031, 12.55], [10.326, 4.081, 6.128], [7.068, 9.426, 5.823], [8.041, 10.284, 8.423], [0.317, 2.795, 8.322], [5.735, 8.122, 9.942], [1.806, 1.944, 12.149], [9.375, 7.399, 7.374], [2.1, 6.208, 6.922], [9.219, 7.242, 5.756], [4.06, 9.236, 6.083], [2.875, 1.327, 7.128], [5.844, 6.067, 11.88], [3.12, 4.274, 8.348], [8.546, 5.795, 5.431], [6.606, 7.026, 10.781], [5.948, 2.854, 12.299], [1.636, 7.568, 6.15], [9.436, 0.594, 17.959], [5.764, 4.244, 8.323], [7.262, 6.09, 9.645], [4.431, 3.077, 11.834], [8.265, 1.59, 6.259], [4.372, 8.206, 9.077], [0.712, 7.088, 10.614], [4.461, 3.001, 10.23], [7.501, 3.593, 10.19], [0.289, 7.352, 5.223], [3.415, 0.221, 6.084], [0.057, 6.08, 11.659], [3.36, 9.06, 10.024], [9.588, 9.929, 8.087], [7.632, 7.871, 11.677], [3.435, 1.965, 12.478], [9.204, 9.902, 12.246], [7.849, 1.303, 7.837], [10.303, 8.498, 8.137], [2.657, 5.803, 8.397], [1.574, 6.18, 9.554], [7.112, 9.356, 7.455], [8.732, 4.411, 6.25], [4.313, 8.902, 7.634], [8.168, 8.371, 5.222], [0.89, 1.635, 9.328], [3.583, 9.394, 12.753], [10.311, 8.041, 9.678], [4.19, 2.051, 7.773], [7.878, 3.098, 5.757], [4.556, 10.483, 14.395], [7.955, 8.536, 16.874], [0.749, 0.413, 20.049], [6.936, 3.474, 15.956], [0.832, 4.121, 23.777], [7.86, 5.906, 15.894], [4.334, 4.122, 23.777], [0.833, 9.37, 23.778], [9.585, 1.712, 21.768], [4.615, 1.756, 15.218], [4.404, 6.091, 20.065], [7.834, 9.369, 23.777], [6.048, 2.065, 19.651], [6.236, 6.953, 19.701], [7.583, 9.745, 18.431], [4.335, 9.37, 23.778], [2.81, 2.074, 19.545], [6.084, 9.687, 21.958], [6.082, 1.714, 21.768], [9.585, 9.687, 21.957], [5.894, 3.411, 18.161], [2.796, 8.867, 18.944], [1.122, 9.866, 18.366], [2.583, 8.22, 23.348], [4.33, 6.93, 23.715], [3.084, 3.168, 17.696], [9.585, 2.97, 23.35], [2.682, 0.655, 17.977], [4.334, 5.555, 22.247], [7.836, 4.12, 23.778], [7.836, 6.928, 23.718], [4.335, 1.68, 23.725], [9.597, 1.882, 19.652], [2.583, 4.439, 21.959], [4.367, 0.549, 19.975], [4.988, 9.526, 16.102], [9.585, 4.434, 21.955], [6.084, 2.97, 23.351], [9.585, 8.219, 23.349], [0.81, 2.88, 19.066], [0.834, 6.928, 23.722], [4.335, 0.308, 22.252], [2.578, 6.966, 21.764], [3.685, 7.321, 17.042], [0.835, 1.679, 23.723], [6.099, 0.668, 18.086], [1.148, 3.616, 17.059], [4.354, 9.972, 18.027], [2.586, 1.717, 21.77], [3.795, 4.502, 12.352], [7.714, 4.442, 17.688], [2.584, 2.972, 23.352], [0.29, 8.073, 18.653], [2.138, 4.349, 15.311], [4.819, 3.26, 16.48], [6.085, 4.437, 21.96], [6.085, 6.963, 21.766], [9.538, 6.859, 19.683], [5.758, 8.633, 18.65], [4.348, 3.067, 20.123], [8.064, 3.076, 19.322], [7.835, 0.305, 22.25], [0.833, 5.557, 22.248], [6.388, 6.028, 17.966], [7.809, 5.716, 20.177], [7.834, 1.678, 23.72], [0.835, 0.307, 22.251], [7.872, 0.576, 20.102], [7.836, 5.554, 22.248], [9.587, 6.962, 21.766], [6.084, 8.22, 23.348], [2.585, 9.691, 21.961], [0.767, 5.803, 20.155], [1.095, 5.166, 13.324], [6.043, 7.26, 16.16], [1.096, 9.414, 13.944], [2.596, 10.107, 14.986], [6.459, 10.21, 13.531], [2.898, 6.128, 15.814], [6.643, 7.681, 14.225], [8.94, 1.077, 15.248], [0.734, 1.827, 16.271], [8.02, 8.279, 19.724], [3.911, 6.474, 14.028], [8.184, 4.02, 12.83], [9.484, 3.626, 16.884], [4.618, 5.141, 15.99], [1.66, 5.691, 17.361], [1.458, 7.11, 14.871], [2.506, 6.726, 19.222], [9.323, 8.405, 14.342], [9.246, 5.897, 18.0], [9.606, 7.06, 16.115], [1.204, 0.549, 12.616], [0.286, 9.771, 16.376], [7.776, 8.895, 13.27], [8.698, 3.31, 14.792]]}, "structure_after_r2SCAN": {"cell_angstrom": [10.5, 10.5, 29.0], "elements": "Si O Si O O O O O O Si O O O O Si Si O Si O Si O O O O Si O Si Si O O Si O O Si Si Si O O O Si O Si O O O Si Si Si Si O O O O O O O O O O O Si Si O O Si O O Si O O O O Hf O O O O O O O O O O O Hf Hf Hf O Hf O O O O O Hf Hf O O Hf O Hf O O O Hf O O O O Hf Hf O O Hf O O O O Hf Hf O O Hf Hf O O Hf O O Hf O O O Hf Hf O O O Hf O Hf O Hf O O Ce Ce Ce O O Ta O O O O O O O O O O Ce O O Ce O O Ta Ce", "tags": "1110101011001010111000011000011000001001101011011110011011100010000111001111212221121112122211122121222212112221222121112112111221111221122122221111111111111111111111111", "positions_angstrom": [[7.516, 3.049, 11.721], [10.248, 0.837, 10.104], [3.144, 8.402, 11.535], [9.895, 1.526, 6.15], [8.401, 1.692, 11.799], [2.95, 8.216, 5.428], [3.533, 6.825, 11.706], [3.954, 6.67, 8.853], [7.842, 10.308, 10.013], [9.0, 0.401, 11.032], [7.539, 0.433, 5.382], [5.524, 9.154, 5.353], [1.513, 8.162, 11.611], [8.316, 4.594, 7.794], [10.445, 0.344, 16.297], [4.426, 3.384, 8.676], [0.872, 2.95, 12.922], [7.225, 4.586, 8.965], [1.76, 2.254, 10.554], [0.412, 2.685, 6.693], [1.203, 8.597, 7.339], [1.874, 0.763, 8.318], [1.94, 2.366, 6.277], [10.311, 4.999, 14.408], [4.616, 6.012, 12.598], [10.326, 4.081, 6.128], [7.068, 9.426, 5.823], [8.041, 10.284, 8.423], [0.317, 2.795, 8.322], [5.81, 8.127, 9.882], [1.824, 1.868, 12.152], [9.375, 7.399, 7.374], [2.1, 6.208, 6.922], [9.219, 7.242, 5.756], [4.06, 9.236, 6.083], [2.875, 1.327, 7.128], [5.978, 6.095, 11.762], [3.12, 4.274, 8.348], [8.546, 5.795, 5.431], [6.732, 7.042, 10.67], [6.008, 2.687, 12.235], [1.636, 7.568, 6.15], [9.796, 0.239, 17.847], [5.764, 4.244, 8.323], [7.323, 6.084, 9.54], [4.498, 3.04, 11.842], [8.265, 1.59, 6.259], [4.421, 8.186, 9.055], [0.713, 7.074, 10.598], [4.453, 3.04, 10.239], [7.518, 3.57, 10.19], [0.289, 7.352, 5.223], [3.415, 0.221, 6.084], [0.043, 6.058, 11.624], [3.407, 8.964, 10.05], [9.588, 9.929, 8.087], [7.845, 7.822, 11.511], [3.428, 2.021, 12.48], [9.355, 9.854, 12.181], [7.849, 1.303, 7.837], [10.303, 8.498, 8.137], [2.657, 5.803, 8.397], [1.58, 6.153, 9.562], [7.112, 9.356, 7.455], [8.732, 4.411, 6.25], [4.313, 8.902, 7.634], [8.168, 8.371, 5.222], [0.905, 1.644, 9.324], [3.76, 9.262, 12.711], [10.34, 8.058, 9.68], [4.19, 2.051, 7.773], [7.878, 3.098, 5.757], [4.84, 10.057, 14.411], [8.38, 8.172, 16.745], [1.243, 0.046, 19.909], [7.415, 3.03, 15.758], [1.344, 3.761, 23.661], [8.222, 5.497, 15.793], [4.845, 3.762, 23.662], [1.345, 9.01, 23.662], [10.097, 1.352, 21.652], [4.979, 1.341, 15.119], [4.911, 5.697, 19.965], [8.345, 9.009, 23.661], [6.562, 1.701, 19.527], [6.751, 6.537, 19.578], [8.059, 9.349, 18.344], [4.846, 9.01, 23.662], [3.296, 1.715, 19.431], [6.596, 9.327, 21.842], [6.594, 1.354, 21.652], [10.096, 9.327, 21.841], [6.4, 3.012, 17.995], [3.292, 8.467, 18.808], [1.636, 9.484, 18.253], [3.094, 7.86, 23.232], [4.842, 6.57, 23.599], [3.559, 2.801, 17.533], [10.096, 2.61, 23.234], [3.2, 0.285, 17.904], [4.846, 5.195, 22.132], [8.347, 3.76, 23.662], [8.348, 6.568, 23.602], [4.847, 1.32, 23.609], [10.079, 1.506, 19.554], [3.095, 4.079, 21.843], [4.877, 0.185, 19.893], [5.368, 9.065, 16.061], [10.096, 4.074, 21.839], [6.596, 2.61, 23.235], [10.096, 7.859, 23.233], [1.278, 2.535, 18.955], [1.345, 6.568, 23.606], [4.847, -0.052, 22.136], [3.09, 6.606, 21.648], [4.123, 6.772, 16.999], [1.346, 1.319, 23.608], [6.593, 0.287, 17.981], [1.604, 3.212, 16.936], [4.857, 9.606, 17.999], [3.097, 1.357, 21.654], [4.02, 4.485, 12.467], [8.19, 4.05, 17.47], [3.095, 2.612, 23.236], [0.804, 7.703, 18.599], [2.394, 4.034, 15.134], [5.311, 2.857, 16.336], [6.597, 4.077, 21.844], [6.596, 6.603, 21.65], [10.052, 6.444, 19.554], [6.233, 8.234, 18.583], [4.855, 2.693, 19.963], [8.591, 2.707, 19.137], [8.347, -0.055, 22.134], [1.345, 5.197, 22.132], [6.826, 5.608, 17.836], [8.322, 5.326, 20.065], [8.346, 1.318, 23.604], [1.347, -0.053, 22.135], [8.358, 0.212, 19.999], [8.348, 5.194, 22.132], [10.099, 6.602, 21.65], [6.595, 7.86, 23.232], [3.097, 9.331, 21.845], [1.271, 5.405, 20.036], [1.3, 5.091, 13.103], [6.379, 6.82, 16.009], [1.335, 9.277, 13.951], [2.915, 9.752, 15.053], [6.73, 9.84, 13.53], [3.248, 5.714, 15.693], [7.23, 7.283, 14.15], [9.518, 0.65, 15.046], [1.21, 1.341, 16.331], [8.532, 7.87, 19.591], [4.504, 6.498, 14.125], [8.183, 3.963, 12.852], [9.983, 3.307, 16.562], [4.964, 4.676, 15.726], [2.056, 5.293, 17.262], [1.884, 6.752, 14.716], [3.022, 6.309, 19.102], [9.791, 8.156, 14.153], [9.694, 5.534, 17.841], [9.936, 6.729, 15.953], [1.385, 0.408, 12.585], [0.645, 9.332, 16.334], [8.127, 8.654, 13.19], [9.15, 2.951, 14.497]]}, "run_times": ["melt and quench of 2 cells with the learned potential PET-MAD, 64 runs (169 atoms): 2,068 to 5,326 s each on 4 vCPUs (AMD EPYC, Intel Xeon).", "r²SCAN relaxation, 127 runs (169 atoms): 461 to 5,617 s each on 16 vCPUs (AMD EPYC, Intel Xeon).", "HSE06 single point, 4 runs (169 atoms): 771 to 1,297 s each on 16 vCPUs (AMD EPYC, Intel Xeon)."]}